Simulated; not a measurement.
{"material": "amorphous SiO₂/largely crystalline HfO₂ with an oxide layer of 75% Ta and 25% Gd", "family": "dipole layers between amorphous silica and largely crystalline hafnia", "design": {"dopant": "Gd", "codopant": "Ta", "share": 75}, "added_cations_1e14_per_cm2": {"Gd": 1.81, "Ta": 5.44}, "method": "Learned potentials made this structure. NEP89 quenched the two films, and PET-MAD relaxed them, and then, with every mass set to 25 u, melted the middle of the stack at 5000 K, held it at 3200 K for 4.5 ps, cooled it to 1400 K in 9 ps and then to 100 K, and relaxed it. r²SCAN in VASP at 420 eV (PAW, Γ point, dipole correction) then relaxed it for up to 12 steps, towards 0.12 eV/Å. Atoms tagged 0 stayed where the potentials put them, and those tagged 2 moved as one body. A threshold shift is the vacuum step of a blank, which is the same stack with a layer of HfO₂, less this stack's. The learned potential is poor for open 4f shells, so it melted Y in place of Gd, and only the DFT relaxation tells the two apart. There Gd is trivalent, with its 4f electrons held in the core, so their levels are left out of the gap. Our DFT code has no PAW file of Eu, Gd or Yb with 4f in the core, so VASP calculated these cells. The undoped ones are our DFT code's.", "check_against_measurements": "This method missed its check: for six elements, differences between mean shifts were 0.32 V off, where 0.25 was allowed and predicting no change gives 0.44. That supports a large change's direction, and not its size. The other quantities are unchecked. Measured with Gd alone, in other stacks: about −0.35 V from a cap of unknown dose, though +0.11 V without the gate's silicon overlayer (Caraveo-Frescas et al., Applied Physics Letters, 2012).", "limits": "There is no silicon channel, gate metal or fixed charge, and the layer was put at the interface by hand. The potentials have no explicit long-range electrostatics. PET-MAD's energies favour large dipoles more than r²SCAN's do, so it probably exaggerates differences between layers. The slab's free faces can set its gap. The melt's height is fixed by an assumed volume for each oxide, which the added thickness mostly repeats.", "note": "This is one small glass. Its step scatters from glass to glass by 0.6 to 1.2 V, depending on the layer, so only the mean of many is a prediction. A state's shares are of its weight inside VASP's PAW spheres, and another division would give other shares.", "zero_of_the_shifts": "The blank only adds HfO₂ to HfO₂, which should shift nothing, yet its vacuum step lies 0.26 ± 0.05 V from that of the stack with no layer, for an unknown cause. So the zero of these shifts is unsure by about that much, and those from the blank were mostly more negative than the measured ones. This layer's mean shift is negative from the blank and positive from the stack with no layer, so the calculation doesn't show which way it moves a threshold.", "threshold_shift_of_all_cells_V": {"mean": -0.2, "standard_error": 0.069, "cells": 125, "mean_from_the_stack_with_no_layer": 0.067}, "r2SCAN": {"vacuum_step_hafnia_less_silica_eV": -0.668, "slab_gap_eV": 3.613, "highest_filled_state_shares": {"O": 0.93, "Si": 0.0, "Hf": 0.05, "Ta": 0.01, "Gd": 0.01}, "lowest_empty_state_shares": {"O": 0.11, "Si": 0.0, "Hf": 0.03, "Ta": 0.84, "Gd": 0.01}, "threshold_shift_V": -1.259, "largest_force_left_eV_per_angstrom": 0.082, "dopants": {"Gd": {"effective_coordination_number": 4.46, "oxygen_bond_angstrom": 2.236, "share_of_its_oxygens_on_Si": 0.83, "share_of_its_oxygens_on_Hf": 0.17}, "Ta": {"effective_coordination_number": 5.02, "oxygen_bond_angstrom": 1.944, "share_of_its_oxygens_on_Si": 0.29, "share_of_its_oxygens_on_Hf": 0.46}}, "Si_O_Si_bridges": 41, "oxygens_on_one_Si": 14, "O_O_bonds": 0}, "structure_from_the_learned_potentials": {"cell_angstrom": [10.5, 10.5, 30.0], "elements": "O O O O Si O O Si Si Si O O Si O O O O Si Si O O O O O Si Si O Si O O O O O Si Si Si O Si Si Si Si O O O O O O Si O O O O O O O O O O Si Si Si O O Si O O Si O O O Si O O O O O Hf O O Hf O O O O Hf O O O O O O O Hf O Hf O Hf O O Hf O O Hf Hf Hf Hf O Hf Hf O O Hf O O Hf O O O O O O Hf Hf O Hf O O O O O Hf Hf Hf O O Hf O Hf O O Hf O O O O O O O Ta O O Ta O O O Gd O O Ta O O Ta Ta O O Ta O O Gd O", "tags": "10110100000110001001000101100101011111111000110110010101111011101001000121111222212212211111221112221112111221121212212121112112121222221221122211111111111111111111111111", "positions_angstrom": [[2.809, 6.897, 10.122], [8.428, 9.501, 7.58], [1.322, 2.48, 9.692], [8.252, 4.445, 14.93], [6.46, 1.243, 6.104], [8.978, 6.477, 11.427], [7.334, 5.438, 5.821], [0.918, 10.482, 6.618], [5.293, 10.36, 8.349], [8.407, 6.592, 6.279], [3.147, 2.494, 6.187], [5.446, 1.64, 12.122], [8.184, 7.892, 11.398], [2.041, 4.934, 6.157], [6.105, 4.55, 8.071], [6.341, 0.931, 7.696], [5.263, 0.12, 9.952], [0.314, 2.493, 8.431], [7.405, 8.448, 8.276], [1.52, 10.434, 10.354], [0.814, 1.424, 7.341], [8.409, 8.034, 5.449], [5.873, 8.886, 7.887], [4.816, 5.281, 10.274], [0.693, 5.272, 7.025], [3.326, 0.698, 15.577], [3.012, 9.915, 14.641], [3.574, 0.929, 6.232], [9.287, 2.164, 8.824], [5.306, 2.728, 9.764], [3.861, 0.274, 7.708], [5.627, 9.921, 18.694], [2.281, 0.068, 5.72], [0.521, 9.525, 9.409], [3.945, 6.367, 11.114], [9.863, 4.301, 14.796], [4.977, 7.41, 14.196], [1.262, 6.628, 9.785], [9.045, 1.183, 10.108], [10.357, 6.016, 12.17], [0.29, 1.28, 15.524], [7.872, 6.982, 7.772], [10.147, 10.115, 5.67], [5.003, 0.852, 5.434], [9.051, 9.026, 12.227], [0.446, 8.02, 9.962], [0.218, 3.897, 7.69], [5.907, 1.498, 10.606], [2.152, 1.695, 12.162], [9.927, 5.966, 6.254], [1.153, 6.205, 8.253], [6.971, 7.53, 12.411], [7.592, 0.254, 5.444], [4.57, 7.794, 11.638], [3.555, 4.084, 8.198], [7.522, 1.313, 10.59], [3.501, 5.622, 12.521], [10.251, 4.845, 13.279], [1.166, 1.466, 10.969], [6.264, 4.364, 6.439], [5.594, 8.166, 12.874], [9.578, 10.227, 9.638], [0.764, 5.551, 10.892], [4.898, 4.13, 9.111], [10.483, 0.112, 14.341], [6.743, 2.852, 5.989], [3.355, 4.049, 6.572], [10.058, 1.563, 11.33], [0.94, 9.397, 7.822], [4.732, 4.597, 5.884], [8.635, 9.6, 5.971], [7.608, 8.353, 9.924], [4.485, 9.528, 22.75], [7.99, 8.848, 18.543], [5.2, 4.353, 17.218], [2.665, 5.908, 15.538], [9.508, 4.423, 19.12], [7.254, 0.782, 24.51], [1.956, 9.526, 22.544], [0.714, 2.529, 24.133], [7.254, 7.784, 24.522], [0.57, 0.85, 20.482], [7.254, 4.277, 24.516], [4.811, 4.282, 24.559], [4.134, 0.811, 19.332], [4.81, 7.776, 24.561], [4.489, 2.531, 22.745], [8.374, 7.983, 20.886], [8.366, 0.723, 20.853], [8.401, 3.941, 20.722], [3.078, 4.273, 20.944], [0.331, 6.097, 18.704], [5.959, 2.529, 24.139], [9.732, 9.528, 22.753], [4.417, 4.24, 19.059], [0.03, 2.686, 18.846], [6.947, 2.368, 20.401], [4.812, 0.781, 24.561], [7.205, 6.037, 22.561], [5.958, 9.528, 24.142], [6.972, 9.877, 16.112], [3.002, 9.608, 19.114], [6.322, 0.872, 17.308], [0.709, 6.029, 24.135], [1.612, 2.628, 20.448], [9.721, 0.852, 18.85], [10.247, 2.71, 14.94], [3.371, 7.779, 23.03], [5.953, 6.03, 24.142], [0.505, 4.36, 20.655], [3.005, 5.774, 18.939], [8.618, 7.78, 23.044], [2.982, 0.829, 20.978], [7.204, 9.53, 22.557], [6.716, 6.195, 20.446], [4.488, 6.031, 22.742], [10.066, 4.283, 24.564], [7.789, 1.387, 18.602], [2.007, 7.782, 24.508], [8.042, 4.065, 17.706], [9.734, 6.032, 22.749], [1.726, 5.932, 20.465], [6.903, 9.597, 20.372], [0.506, 7.685, 20.671], [3.374, 4.28, 23.027], [2.44, 7.688, 17.533], [7.015, 6.604, 16.499], [1.961, 2.531, 22.544], [5.724, 7.986, 20.603], [2.007, 4.276, 24.501], [3.952, 7.667, 19.029], [3.376, 0.779, 23.028], [8.622, 4.281, 23.042], [10.067, 0.78, 24.562], [9.736, 2.533, 22.75], [0.712, 9.526, 24.134], [3.037, 7.672, 20.817], [8.624, 0.78, 23.039], [2.007, 0.777, 24.498], [8.325, 6.174, 19.232], [1.565, 9.571, 20.491], [1.958, 6.035, 22.548], [10.065, 7.777, 24.566], [7.209, 2.535, 22.555], [8.672, 8.26, 14.841], [5.527, 2.302, 18.809], [6.706, 2.344, 15.916], [5.651, 9.734, 13.151], [1.122, 6.804, 16.573], [1.883, 1.432, 15.835], [0.008, 9.443, 19.039], [6.843, 4.335, 16.308], [9.691, 7.628, 17.208], [10.015, 0.784, 16.854], [5.4, 6.234, 18.935], [3.589, 0.237, 12.737], [4.212, 0.707, 16.966], [5.874, 4.257, 20.492], [9.604, 7.714, 19.296], [0.801, 8.06, 15.273], [5.702, 0.764, 20.817], [7.902, 8.181, 16.627], [10.137, 8.796, 13.866], [4.331, 1.483, 14.497], [0.487, 7.356, 12.861], [4.063, 5.789, 14.33], [5.419, 4.643, 14.676], [0.119, 5.201, 15.931], [6.373, 1.168, 14.037], [2.997, 2.578, 18.993]]}, "structure_after_r2SCAN": {"cell_angstrom": [10.5, 10.5, 30.0], "elements": "O O O O Si O O Si Si Si O O Si O O O O Si Si O O O O O Si Si O Si O O O O O Si Si Si O Si Si Si Si O O O O O O Si O O O O O O O O O O Si Si Si O O Si O O Si O O O Si O O O O O Hf O O Hf O O O O Hf O O O O O O O Hf O Hf O Hf O O Hf O O Hf Hf Hf Hf O Hf Hf O O Hf O O Hf O O O O O O Hf Hf O Hf O O O O O Hf Hf Hf O O Hf O Hf O O Hf O O O O O O O Ta O O Ta O O O Gd O O Ta O O Ta Ta O O Ta O O Gd O", "tags": "10110100000110001001000101100101011111111000110110010101111011101001000121111222212212211111221112221112111221121212212121112112121222221221122211111111111111111111111111", "positions_angstrom": [[2.757, 6.867, 10.094], [8.428, 9.501, 7.58], [1.322, 2.462, 9.69], [8.008, 4.168, 14.692], [6.46, 1.243, 6.104], [8.88, 6.345, 11.263], [7.334, 5.438, 5.821], [0.918, 10.482, 6.618], [5.293, 10.36, 8.349], [8.407, 6.592, 6.279], [3.147, 2.494, 6.187], [5.399, 1.554, 12.09], [8.086, 7.758, 11.344], [2.041, 4.934, 6.157], [6.105, 4.55, 8.071], [6.341, 0.931, 7.696], [5.248, 0.105, 9.946], [0.314, 2.493, 8.431], [7.405, 8.448, 8.276], [1.514, 10.41, 10.37], [0.814, 1.424, 7.341], [8.409, 8.034, 5.449], [5.873, 8.886, 7.887], [4.808, 5.28, 10.26], [0.693, 5.272, 7.025], [3.163, 0.487, 15.388], [2.822, 9.732, 14.406], [3.574, 0.929, 6.232], [9.287, 2.164, 8.824], [5.302, 2.725, 9.76], [3.861, 0.274, 7.708], [5.393, 9.676, 18.515], [2.281, 0.068, 5.72], [0.51, 9.509, 9.413], [3.877, 6.32, 11.083], [9.623, 4.054, 14.586], [4.873, 7.237, 14.147], [1.212, 6.6, 9.783], [9.039, 1.176, 10.103], [10.217, 5.833, 12.053], [0.149, 1.092, 15.368], [7.872, 6.982, 7.772], [10.147, 10.115, 5.67], [5.003, 0.852, 5.434], [8.95, 8.879, 12.159], [0.42, 8.004, 9.967], [0.218, 3.897, 7.69], [5.9, 1.486, 10.59], [2.17, 1.674, 12.16], [9.927, 5.966, 6.254], [1.153, 6.205, 8.253], [6.88, 7.324, 12.345], [7.592, 0.254, 5.444], [4.491, 7.743, 11.612], [3.555, 4.084, 8.198], [7.512, 1.297, 10.572], [3.356, 5.552, 12.435], [10.033, 4.597, 13.075], [1.166, 1.464, 10.98], [6.264, 4.364, 6.439], [5.534, 8.005, 12.858], [9.571, 10.218, 9.632], [0.692, 5.454, 10.8], [4.898, 4.13, 9.111], [10.362, -0.06, 14.193], [6.743, 2.852, 5.989], [3.355, 4.049, 6.572], [10.056, 1.548, 11.324], [0.94, 9.397, 7.822], [4.732, 4.597, 5.884], [8.635, 9.6, 5.971], [7.543, 8.333, 9.909], [4.091, 9.184, 22.555], [7.709, 8.567, 18.374], [4.967, 4.054, 17.046], [2.451, 5.716, 15.438], [9.219, 4.099, 18.975], [6.86, 0.437, 24.315], [1.562, 9.182, 22.349], [0.32, 2.184, 23.937], [6.86, 7.44, 24.326], [0.252, 0.531, 20.281], [6.859, 3.932, 24.321], [4.416, 3.938, 24.363], [3.835, 0.498, 19.163], [4.416, 7.432, 24.366], [4.095, 2.186, 22.55], [8.008, 7.66, 20.707], [8.009, 0.363, 20.671], [8.078, 3.57, 20.53], [2.73, 3.934, 20.761], [0.043, 5.776, 18.527], [5.565, 2.184, 23.944], [9.338, 9.183, 22.558], [4.132, 3.919, 18.863], [-0.24, 2.382, 18.683], [6.628, 2.05, 20.227], [4.418, 0.436, 24.366], [6.811, 5.692, 22.366], [5.563, 9.184, 23.947], [6.79, 9.704, 15.956], [2.768, 9.272, 18.989], [6.046, 0.637, 17.177], [0.314, 5.684, 23.94], [1.3, 2.311, 20.256], [9.451, 0.551, 18.66], [10.028, 2.48, 14.773], [2.977, 7.434, 22.835], [5.559, 5.685, 23.947], [0.184, 4.048, 20.486], [2.724, 5.438, 18.783], [8.224, 7.436, 22.848], [2.632, 0.5, 20.783], [6.809, 9.186, 22.362], [6.393, 5.888, 20.258], [4.094, 5.686, 22.547], [9.672, 3.938, 24.368], [7.545, 1.166, 18.425], [1.613, 7.437, 24.313], [7.854, 3.848, 17.48], [9.34, 5.688, 22.554], [1.412, 5.602, 20.282], [6.577, 9.29, 20.201], [0.18, 7.363, 20.51], [2.98, 3.935, 22.832], [2.145, 7.395, 17.47], [6.767, 6.364, 16.286], [1.566, 2.187, 22.349], [5.373, 7.676, 20.381], [1.613, 3.931, 24.306], [3.674, 7.333, 18.914], [2.982, 0.434, 22.832], [8.228, 3.936, 22.847], [9.673, 0.436, 24.366], [9.342, 2.188, 22.554], [0.318, 9.182, 23.939], [2.691, 7.328, 20.655], [8.23, 0.435, 22.844], [1.613, 0.432, 24.303], [8.047, 5.833, 19.122], [1.261, 9.257, 20.298], [1.564, 5.691, 22.353], [9.671, 7.432, 24.37], [6.815, 2.19, 22.36], [8.502, 8.094, 14.702], [5.233, 2.006, 18.654], [6.506, 2.124, 15.838], [5.647, 9.568, 13.096], [0.862, 6.51, 16.47], [1.744, 1.283, 15.616], [-0.27, 9.132, 18.858], [6.61, 4.112, 16.12], [9.404, 7.326, 17.061], [9.888, 0.551, 16.697], [5.113, 5.908, 18.742], [3.553, 0.049, 12.527], [3.952, 0.43, 16.831], [5.559, 3.953, 20.3], [9.295, 7.402, 19.141], [0.596, 7.874, 15.245], [5.365, 0.45, 20.64], [7.654, 7.956, 16.446], [10.035, 8.61, 13.798], [4.275, 1.211, 14.391], [0.348, 7.127, 12.816], [3.886, 5.635, 14.252], [5.224, 4.443, 14.511], [-0.12, 4.963, 15.705], [6.391, 0.978, 13.952], [2.714, 2.254, 18.825]]}, "run_times": ["melt and quench of 2 cells with the learned potential PET-MAD, 64 runs (170 atoms): 2,797 to 6,468 s each on 4 vCPUs (AMD EPYC, Intel Xeon).", "r²SCAN relaxation in VASP, 127 runs (170 atoms): 1,144 to 11,300 s each on 16 vCPUs (AMD EPYC, Intel Xeon).", "HSE06 single point in VASP, 4 runs (170 atoms): 1,618 to 2,633 s each on 16 vCPUs (AMD EPYC)."]}